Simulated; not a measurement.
{"property": "migration barrier of a dopant or an impurity", "host": "Ge", "host_structure": "diamond-cubic", "guest": "Mn", "defect": "interstitial Mn", "charge": 1, "unpaired_electrons": 4, "choice_of_charge": "A rough first look in r²SCAN tried the charges +2, +1 and 0, and set aside 0, for which it had no lowest form that held its carriers. This one was taken as the lowest of the rest over part of the gap. It needn't be the stable one at a given Fermi level.", "definition": "The highest point of the lowest path that was found on which the guest can travel without end in at least one direction, counted from the defect's lowest form (a form is a relaxed local minimum), at a fixed charge and spin. As for diffusion in equilibrium, the path needn't pass through that form, though a guest that starts there has to get out of it first. The guest may take a host atom's site while that atom stays beside it (within 3.3 Å for the lowest form, unless the path has a lower one, and about 4.7 Å on the way, or 0.3 Å more in the larger cell). It leaves out the energy to form the defect, and any trapping at others.", "method": "Plane-wave PAW DFT in our DFT code, on the host's r²SCAN lattice, with the supercell fixed and all atoms free. Forms were relaxed from many starts and joined by climbing-image elastic bands, in r²SCAN at 420 eV, in 64 sites with 2×2×2 k-points. The search then went on from its low forms and hops in 216 sites with one mean-value k-point. In all it took 46 relaxations and 15 bands in r²SCAN. r²SCAN's barrier is from single points on the deciding structures, at 520 eV with 2×2×2 k-points. HSE06's adds to each of those the change from r²SCAN to HSE06 in the 64-site cell, where both relaxed the forms and the bands. HSE06 had no search of its own. The number of unpaired electrons was held, and a path on which it changes could be lower. A charged cell has a uniform background, and no correction, which would nearly cancel in a barrier. There is no zero-point, thermal, spin–orbit or added dispersion term.", "known_errors": "Against measured barriers of interstitials, r²SCAN missed 13 in covalent semiconductors, mostly silicon, by 0.11 eV on average (at worst 0.75 too low); 5 of H, Li and He in TiO₂, SnO₂ and In₂O₃ by 0.42 eV on average (at worst 1.15 too low); and 10 loosely measured ones, most in nitrides, by 0.43 eV on average (at worst 1.15 too low). HSE06 did about as well. None was of a halogen or in HfO₂, ZrO₂ or Al₂O₃, and a measured barrier can include trapping or be along a harder direction. The search can miss a lower form or path. A second one, with other random starts and twice the effort, moved 3 of 97 barriers by over 0.1 eV. VASP, on the same structures, came within 0.02 eV of 18 r²SCAN barriers of closed-shell defects in hosts with a gap, on average, and 0.11 at worst.", "doubts": ["Some of these results are doubtful; see the notes after them."], "migration_barrier_eV": {"r2SCAN": 0.23, "HSE06": null}, "r2SCAN_barrier_is_for_travel": "in all three dimensions", "why_null": {"HSE06": "Its elastic band in the smaller cell didn't converge to a saddle."}, "directions": {"about": "These are r²SCAN's as relaxed, and those by extent count from form A. Directions and planes are in the conventional cell, and stand for their equivalents, which together may span more dimensions than one path does. All but the lowest had a lighter search, and so are upper bounds.", "r2SCAN_barriers_by_extent_of_travel_eV": {"in all three dimensions": 0.22}}, "path": {"about": "Structures and energies here are r²SCAN's as relaxed, before the final single points, and energies count from form A. A letter stands for all of a form's copies by symmetry, and a hop may be taken either way. Up to five of the lowest forms are listed, with those on the path. Other atoms than those named may lie well off their sites.", "forms": {"A": {"r2SCAN_energy_eV": 0.0, "is": "Mn between the sites. Nearest to the guest are 4 Ge at 2.49 to 2.57 Å and 6 Ge at 2.84 to 2.93 Å."}, "B": {"r2SCAN_energy_eV": 0.22, "is": "Mn between the sites. Nearest to the guest are 6 Ge at 2.45 to 2.53 Å."}}, "hops": [{"hop": 1, "between": ["A", "B"], "largest_moves": "Mn by 1.3 Å", "r2SCAN_energies_along_it_eV": [0.0, 0.08, 0.17, 0.22, 0.22], "is_the_highest": true, "its_moments_or_occupations_change_on_the_way": true}], "a_sequence_of_hops_that_repeats": [1, 1], "at_the_highest_saddle": "Nearest to the guest are 6 Ge at 2.45 to 2.53 Å."}, "r2SCAN_as_relaxed_by_sites_in_the_supercell_eV": {"64": 0.27, "216": 0.22, "64, for the larger cell's form and saddle": 0.27}, "structures": {"about": "The cells are the host's r²SCAN ones. The atoms are those within 4.5 Å of the guest, in Å from it, as r²SCAN relaxed them. The saddle needn't lie beside the lowest form.", "space_group": "Fd-3m (227)", "conventional_cell_ang": [[5.675, 0.0, 0.0], [0.0, 5.675, 0.0], [0.0, 0.0, 5.675]], "supercell_ang": [[0.0, -17.025, 0.0], [-17.025, 0.0, 0.0], [0.0, 0.0, -17.025]], "lowest_form": ["Mn 0.00 0.00 0.00", "Ge -1.43 1.44 -1.44", "Ge -1.52 -1.46 1.46", "Ge 1.46 1.53 1.46", "Ge 1.46 -1.46 -1.52", "Ge 0.00 -2.84 -0.01", "Ge 0.00 0.01 2.84", "Ge 2.85 0.01 0.00", "Ge -2.92 0.01 0.00", "Ge 0.00 0.00 -2.93", "Ge 0.00 2.93 0.00"], "highest_saddle": ["Mn 0.00 0.00 0.00", "Ge -2.27 0.66 -0.64", "Ge 2.19 -0.78 0.77", "Ge -0.76 -0.85 -2.22", "Ge -0.78 2.23 0.85", "Ge 0.68 0.72 2.32", "Ge 0.69 -2.33 -0.72", "Ge 2.09 2.05 -2.06", "Ge 0.69 3.52 -0.64", "Ge 0.69 0.64 -3.52", "Ge 3.57 0.66 -0.66", "Ge -2.17 -2.18 2.18", "Ge -0.77 -3.64 0.77", "Ge -0.77 -0.77 3.64", "Ge -3.64 -0.78 0.79"]}, "notes_on_the_results": {"doubts": ["At the lowest form or the saddle a carrier is only weakly bound, and spreads over much of the supercell."]}, "warnings_in_any_run_including_those_set_aside": {"cutoff_below_recommended": "The cutoff of 420 eV is below the recommended 500 eV.", "changed_orbitals": "An atom's p, d or f electrons moved to other orbitals or atoms between two SCF runs.", "neb_electronic_states": "The barrier may be based on energies from two different electronic states.", "barrier_in_doubt": "The path is highest at an end point, so it has no barrier, to the accuracy of force_tolerance.", "neb_end_point": "The last end point has a residual force of 0.242 eV/Å, so the barrier from this end point is underestimated.", "gap_may_close": "The band gap may be spurious or overestimated because this calculation uses exact exchange with too few k-points."}, "run_times": ["a first look at one charge, with several r²SCAN relaxations side by side, in our DFT code (65 atoms): 1,515 s on 16 vCPUs (AMD EPYC).", "a stretch of the search, which is many r²SCAN relaxations and elastic bands, in our DFT code, 3 runs (65 to 217 atoms): 1,860 to 8,445 s each on 32 vCPUs (AMD EPYC, Intel Xeon).", "r²SCAN single point, in our DFT code, 4 runs (65 atoms): 58 to 188 s each on 16 vCPUs (AMD EPYC).", "r²SCAN single point, at the higher cutoff and on the finer mesh, in our DFT code, 3 runs (217 atoms): 612 to 754 s each on 32 vCPUs (AMD EPYC).", "relaxations in r²SCAN and then in HSE06, in our DFT code (65 atoms): 850 s on 16 vCPUs (AMD EPYC).", "elastic bands in r²SCAN and then in HSE06, with their ends' relaxations, in our DFT code, 4 runs (65 atoms): 1,662 to 7,772 s each on 32 vCPUs (AMD EPYC, Intel Xeon).", "HSE06 single point, in our DFT code (65 atoms): 676 s on 16 vCPUs (AMD EPYC)."]}